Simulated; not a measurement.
{"formula": "NaNpO2(CO3)", "space_group": "Pmn2_1", "property": "Bader charges", "method": {"name": "r²SCAN+U (U = 1 eV on Np), with Bader's analysis of the density", "program": "our DFT code", "known_error": "In our tests on over 100 crystals, our DFT code's and VASP's mean charges of an element differed by 0.01 e in the median, and by about 0.3 e at most, in perchlorates, where our DFT code's match a calculation with all the electrons."}, "notes": ["Sites are numbered by element in the order of the structure's list, and are given only where an element's atoms differ by 0.05 e or more.", "A Bader charge is not an oxidation state: in a salt it's usually smaller, and in an alloy it also counts how the atoms share the space.", "Our own script averages the atoms' charges, and gives any maximum of the density on a bond between two like atoms of a non-metal or metalloid to those atoms.", "The values leave out spin–orbit coupling.", "The remaining notes are on the crystal's structure and ground state.", "The ground state's moments on neptunium are the spins alone, without the orbital moments that spin–orbit coupling brings. The real moments on neptunium, and their order, may be quite different, or they may vanish.", "r²SCAN+U can choose the wrong magnetic order, or give one to a crystal that really has none."], "caution": "The crystal's structure or ground state is in some doubt; see the notes after the results.", "values": {"mean_charges_e": {"Na": 0.9, "Np": 2.69, "C": 2.38, "O": -1.19}, "charges_of_unlike_sites_e": {"O1": -1.29, "O2": -1.01, "O3": -1.05, "O4": -1.31}, "mean_basin_volumes_Å3": {"Na": 9.0, "Np": 15.7, "C": 3.4, "O": 16.6}}, "structure": {"cell": {"a": 4.893, "b": 4.39, "c": 10.596}, "sites": [["Na", "2a", 0, 0.2779, 0], ["Np", "2a", 0, 0.7655, 0.255], ["C", "2a", 0, 0.8502, 0.7517], ["O", "2a", 0, 0.1386, 0.7799], ["O", "2a", 0, 0.7421, 0.4267], ["O", "2a", 0, 0.7796, 0.0817], ["O", "4b", 0.2321, 0.7233, 0.7381]], "relaxed_in": "r²SCAN+U (U = 1 eV on Np)", "starting_structure": "a calculated one from the Materials Project"}, "ground_state": {"method": "r²SCAN+U", "program": "our DFT code", "energy_above_hull_meV_per_atom": 0, "magnetic_order": "ferromagnetic", "kind_of_order_is_decided_in_this_method": false}, "notes_on_the_results": {"notes": ["The basins leave out 2% of the cell, where the density is under 0.001 electrons per bohr³.", "The remaining notes are on the crystal's structure and ground state.", "The magnetic order is undecided, since the lowest states are too close to rank with confidence."]}, "run_times": {"this_property": ["Our DFT code, r²SCAN+U single point with Bader charges (16 atoms, 168 k-points, spin-polarised): 31 s on 16 vCPUs (AMD EPYC)."]}}